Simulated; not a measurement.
{"formula": "Sc4Co3Pt", "space_group": "Pmmm", "property": "orbital make-up of the electronic states", "method": {"name": "r²SCAN, with Löwdin's projections of the states", "program": "our DFT code", "known_error": "In our tests on 61 crystals, our DFT code and VASP agreed within 0.05 eV on a centre and 1 point on a share nine times in ten, but another choice of orbitals often changes a share by 10 to 60% of itself, and typically moves a centre by 0.1 eV, or by 0.3 for an early metal's d and 0.7 for a metal's p."}, "notes": ["Our DFT code projects the states on free atoms' orbitals, made orthogonal by Löwdin's method, and our own script averages over energy, so counts and shares are approximate.", "A shell's centre is the mean energy of the middle 80% of its filled states, over all its element's atoms, and its marks are the means around their 10% and 90% points. Its count includes its share of the bonds, so a formally empty shell has one too.", "Energies are from the Fermi level, and states are counted down to −12 eV, or −17 for Sc 3d. A shell may have gaps between its marks, so its centre is a mean and needn't be a level. Weight in a distant band can pull a mark far out, and the centre too.", "Densities of states are of both spins, and are converged to about 5%, except beside narrow peaks and in dips. Those at the Fermi level are averaged over about 0.1 eV, so beside a steep edge they take in its tail.", "The rest of the states lies in shells that aren't named, such as most elements' outer s, or in no orbital, as between the atoms. Most metals' empty p shells aren't projected on, so their neighbours' counts and shares take in part of that weight.", "The d shell of Sc is wide enough to take in part of the neighbours' states, so its weight in the filled states and at the Fermi level can be too high.", "These states are calculated without spin–orbit coupling, which would split Pt 5d.", "The remaining notes are on the crystal's structure and ground state.", "r²SCAN puts the magnetic metals Cr, Fe and Co too low in energy beside many of their compounds, so one that has been made can seem unstable, most of all where that element is among its competing phases.", "r²SCAN can give a metal moments that are too large, or that the real one lacks, and can choose the wrong order."], "structure": {"cell": {"a": 3.203, "b": 4.5, "c": 8.968}, "sites": [["Sc", "1a", 0, 0, 0], ["Sc", "1c", 0, 0, 0.5], ["Sc", "2r", 0, 0.5, 0.2403], ["Co", "1f", 0.5, 0.5, 0], ["Co", "2s", 0.5, 0, 0.251], ["Pt", "1h", 0.5, 0.5, 0.5]], "relaxed_in": "r²SCAN", "starting_structure": "a calculated one from the Alexandria database"}, "values": {"filled_shells": {"Sc 3d": {"electrons_per_atom": 2.0, "centre_eV": -1.93, "lower_mark_eV": -4.2, "upper_mark_eV": -0.6}, "Co 3d": {"electrons_per_atom": 7.9, "centre_eV": -1.74, "lower_mark_eV": -2.9, "upper_mark_eV": -0.8}, "Pt 5d": {"electrons_per_atom": 9.0, "centre_eV": -3.92, "lower_mark_eV": -4.7, "upper_mark_eV": -2.5}}, "states_at_the_fermi_level_per_eV_per_atom": 0.34, "mean_states_per_eV_per_atom_in_ranges_from_the_fermi_level": {"−1.5 to 0 eV": 1.19, "−0.3 to 0 eV": 0.37, "0 to 0.3 eV": 0.35, "0 to 1.5 eV": 0.5}, "shares_at_the_fermi_level_percent": {"Sc 3d": 45, "Co 3d": 13, "Pt 5d": 4, "the rest": 38}, "states_at_the_fermi_level_per_eV_per_atom_of_its_element": {"Sc 3d": 0.31, "Co 3d": 0.12, "Pt 5d": 0.1}}, "ground_state": {"method": "r²SCAN", "program": "our DFT code", "energy_above_hull_meV_per_atom": 9, "magnetic_order": "ferromagnetic"}, "notes_on_the_results": {"notes": ["Within 1.5 eV of the Fermi level the density of states, per eV and atom and averaged over about 0.1 eV, is highest (2.14) at −0.80 eV. It stays above half of that from −2.38 to −0.63 eV, which reaches beyond those 1.5 eV. Within 1.5 eV of the Fermi level it is lowest (0.32) at +0.55 eV.", "The remaining notes are on the crystal's structure and ground state.", "The crystal lies 9 meV per atom above another structure of this formula, one built by analogy with a form of Sc₄Ni₃Pt, in space group R-3m."]}, "run_times": {"this_property": ["Our DFT code, r²SCAN single point with density of states (8 atoms, 352 k-points, 2,400-point k-mesh for the density of states, spin-polarised): 62 s on 16 vCPUs (AMD EPYC)."]}}